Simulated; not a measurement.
{"what": "The passage of one Mo atom through monolayer 1H-NbS₂ with two S vacancies, one in each face and as close as they can be.", "series": ["Metals through monolayer 1H-NbS₂ with two S vacancies, one in each face and as close as they can be (the metal changes)", "Mo through openings in monolayer 1H-NbS₂ (the opening changes)", "Mo through sheets with two chalcogen vacancies, one in each face and as close as they can be (the sheet changes)"], "method": "Plane-wave PAW DFT in our DFT code, with a smooth cutoff about 450 eV, Gaussian smearing of 0.1 eV, a dipole correction and a search for lower electronic states at each minimum and top. Structures, and every value that names no other method, are from rev-vdW-DF2 on a shifted 2×2 k-mesh, at its own lattice constant. The values of r²SCAN+rVV10, RPBE are single points at those structures, and not their own minima or saddles. RPBE has no dispersion. In our tests r²SCAN+rVV10 made cells of this sheet magnetic with no guest, which is probably false and makes that method's values noisy. Each value under energies includes the change that rev-vdW-DF2 gave on a shifted 4×4 k-mesh. The periodic cell is neutral, with one guest, and the sheet free-standing, with no substrate, metal film or field. Energies are static, with no zero-point or thermal terms, and with collinear spin and no spin–orbit coupling.", "search": "The learned potential PET-MAD-S 1.6 proposed the structures: it dropped the atom on up to ten spots of each face (or of one, where they're alike) and put it at 16 random places in the sheet, all within 2.5 Å of the defect's middle, and relaxed 14 ways through, of which 3 had their minima relaxed in DFT. The minima and tops given here were then relaxed in rev-vdW-DF2, with every atom free and the cell fixed, the tops by a climbing elastic band. The atom was also dropped into the widest channel in rev-vdW-DF2 itself. The path is the lowest over all those hops, which may be joined through copies by symmetry. Hops that looked far lower than the highest weren't climbed. No path was tried on which the atom stays behind in place of one of the sheet's, so a lower route may exist.", "lab_check": "The barriers are unchecked, as we found no measured one for a metal's passage through a known opening. Against related measurements, mostly on supported sheets or bulk crystals, r²SCAN+rVV10 missed two of our marks. Taking a top under the free atom's energy plus 0.3 eV as passable, it gave 4 of 5 reported outcomes (3 of them inferred with DFT's help), but not the only one that was blocked, Au at bilayer silica. For K on graphene it gave a binding 46% (0.46 eV) stronger, and a height just over 7% lower, than those on graphite, against marks of 25% and 7%. It met our marks on 6 bond lengths in graphene's holes (1.2% off on average; 4 are EXAFS fits of N-doped carbon powders) and on adatoms' sites and magnetism (5 of 6 right, but not Co's site).", "known_errors": "The search can miss a lower path or minimum. A second one, with other random starts and twice the effort, moved 5 of 58 random cases' barriers by over 0.1 eV: one down by 0.4 eV (53%), and four up by 8 to 14%. Another learned potential led DFT to a barrier over 0.1 eV lower in 2 of 27 (by 4 to 5%), and to such a deeper minimum in 1 of 28 (by 7% of its binding). Cells about twice as large moved 10 barriers by 0.05 eV on average (1.5% of their mean, but 45% of the smallest), and their binding energies by up to 7%, though the cases that depend most on the k-mesh weren't among them. In 4 cases VASP, on the same structures, differed by up to 0.02 eV in the barrier (at most 8%) and up to 0.13 eV in the binding energy (29% of that one).", "definitions": "A minimum counts if the guest has pulled none of the sheet's atoms from its place and lies within 3.3 Å of the defect's axis, or else only where no other was found. A landing is the lowest such one that an atom dropped from that side relaxed into, which can lie within the sheet, or at which the proposed paths stopped at over 2.1 Å from the middle on that side, if the way from there has the same top. A barrier is the path's top over that landing, so it leaves out the energy to get away again afterwards. The binding energy is the free atom's and the empty sheet's, less that of the deepest minimum that counts, which needn't lie on the path. A height is over the sheet's middle plane, as that lies about the atom. The solid metal is bcc Mo.", "empty_sheet": {"cell": "Nb16S30", "unstrained_lattice_constant_A": 3.332, "faces_are_alike": true, "widest_straight_channel_radius_to_the_nuclei_A": 1.89, "cell_moment_muB": {"rev-vdW-DF2": 0.0, "r²SCAN+rVV10": 1.86, "RPBE": 0.6}, "work_function_of_the_upper_face_eV": 6.1, "about": "This is the lowest form that was found from starts near the plain cut. One whose atoms have hopped to other sites could be lower.", "largest_move_as_the_opening_relaxed_A": 0.08}, "free_atom_moment_muB": {"rev-vdW-DF2": 6.0, "r²SCAN+rVV10": 6.0, "RPBE": 6.0}, "energies": {"barrier_from_above_eV": {"rev-vdW-DF2": 2.01, "r²SCAN+rVV10": 2.31, "RPBE": 2.1}, "binding_energy_eV": {"rev-vdW-DF2": 5.8, "r²SCAN+rVV10": 5.0, "RPBE": 4.67}, "top_over_the_free_atom_eV": {"rev-vdW-DF2": -3.79, "r²SCAN+rVV10": -2.68, "RPBE": -2.56}, "deepest_minimum_over_the_solid_metal_eV": {"rev-vdW-DF2": 0.96}, "top_over_the_solid_metal_eV": {"rev-vdW-DF2": 2.97}, "deepest_minimum_over_an_adatom_on_the_perfect_sheet_eV": {"rev-vdW-DF2": -0.29, "r²SCAN+rVV10": -0.82, "RPBE": -0.32}, "top_over_an_adatom_on_the_perfect_sheet_eV": {"rev-vdW-DF2": 1.71, "r²SCAN+rVV10": 1.49, "RPBE": 1.78}}, "agreement": {"barrier_from_above": "The 3 functionals span 0.30 eV (15% of rev-vdW-DF2's value), and agree on the sign.", "binding_energy": "The 3 functionals span 1.13 eV (19% of rev-vdW-DF2's value), and agree on the sign.", "top_over_the_free_atom": "The 3 functionals span 1.23 eV (32% of rev-vdW-DF2's value), and agree on the sign."}, "rates": {"about": "log₁₀ of the passages a second of an atom at the upper landing, by Arrhenius's law with an assumed, and not calculated, attempt frequency of 10¹³ per second. It leaves out getting away on the far side, and the atom's leaving by easier ways.", "at_100_C": {"rev-vdW-DF2": -14.1, "r²SCAN+rVV10": -18.2, "RPBE": -15.4, "spread_in_decades": 4.1}, "at_400_C": {"rev-vdW-DF2": -2.0, "r²SCAN+rVV10": -4.3, "RPBE": -2.7, "spread_in_decades": 2.2}}, "landing_from_above": {"height_A": 1.52, "nearest_neighbours_A": {"S": [2.4, 2.52, 2.78], "Nb": [2.5, 2.66, 3.01, 3.31]}, "guest_hirshfeld_moment_muB": 0.0, "guest_bader_charge_e": 0.21, "largest_move_of_a_sheet_atom_A": 0.65, "cell_moment_muB": {"rev-vdW-DF2": 0.0, "r²SCAN+rVV10": 0.85, "RPBE": 0.36}, "work_function_of_the_upper_face_eV": 5.82}, "top_of_the_path": {"height_A": -0.56, "nearest_neighbours_A": {"Nb": [2.36, 2.52, 2.87, 2.98], "S": [2.49, 2.6, 2.65]}, "guest_hirshfeld_moment_muB": 0.0, "guest_bader_charge_e": 0.16, "sheet_bonds_opened": ["Nb–S from 2.54 to 3.54 Å"], "sheet_bonds_made": ["Nb–S from 4.16 to 2.88 Å"], "largest_move_of_a_sheet_atom_A": 1.37, "cell_moment_muB": {"rev-vdW-DF2": 0.0, "r²SCAN+rVV10": 0.36, "RPBE": 0.0}, "work_function_of_the_upper_face_eV": 5.97, "energy_of_bending_the_sheet_alone_eV": 2.87}, "path": {"about": "From above to below, in rev-vdW-DF2, without the finer mesh. Energies count from the landing from above, and the images' include the smearing's entropy.", "steps": [{"minimum_eV": 0.0, "height_A": 1.52, "nearest_neighbours_A": {"S": [2.4, 2.52, 2.78], "Nb": [2.5, 2.66, 3.01, 3.31]}}, {"hop": "climbed", "top_eV": 1.55, "images_height_A": [1.52, 1.52, 1.5, 1.39, 0.95, 0.52], "images_eV": [0.0, 0.16, 0.06, 1.04, 1.57, 0.52], "images_cell_moment_muB": [0, 0, 0, 0, 0, 0], "its_dips_relaxed": [{"minimum_eV": 0.01, "height_A": 1.52, "nearest_neighbours_A": {"S": [2.4, 2.52, 2.77], "Nb": [2.5, 2.67, 3.01, 3.31]}}]}, {"minimum_eV": 0.52, "height_A": 0.52, "nearest_neighbours_A": {"S": [2.33, 2.41, 2.42], "Nb": [2.68, 2.8, 3.06, 3.13]}}, {"hop": "climbed", "top_eV": 1.99, "images_height_A": [0.52, 0.14, -0.17, -0.48, -0.56, -0.65, -1.1, -1.52, -1.51], "images_eV": [0.52, 0.92, 1.49, 1.5, 2.01, 1.56, 1.27, 0.01, 0.0], "images_cell_moment_muB": [0, 0, 0, 0, 0, 0, 0, 0, 0]}, {"minimum_eV": 0.0, "height_A": -1.52, "nearest_neighbours_A": {"S": [2.4, 2.52, 2.78], "Nb": [2.5, 2.66, 3.01, 3.31]}}], "crosses_this_far_from_the_axis_A": 1.6, "higher_paths_tops_eV": [2.1, 2.1]}, "structures": {"about": "Cartesian positions in Å, from rev-vdW-DF2, of the guest and of 24 of the sheet's atoms about its way.", "cell": [[13.329, 0.0, 0.0], [-6.664, 11.543, 0.0], [0.0, 0.0, 17.0]], "empty": ["Nb -1.64 0.95 0.00", "Nb -3.34 3.89 0.00", "S -1.66 2.81 1.55", "S -1.66 2.81 -1.55", "Nb 0.00 -1.89 0.00", "S 1.60 -2.84 1.55", "S 1.60 -2.84 -1.55", "Nb 1.64 0.94 0.00", "S 3.26 0.03 1.55", "S 3.26 0.03 -1.55", "Nb -0.01 3.82 0.00", "S 1.65 2.81 1.55", "S 1.65 2.81 -1.55", "S 0.00 5.76 1.56", "S 0.00 5.76 -1.56", "Nb 3.32 -1.92 0.00", "Nb 5.05 0.94 0.00", "Nb 3.34 3.89 0.00", "Nb -5.04 0.94 0.00", "S -3.26 0.03 1.55", "S -3.26 0.03 -1.55", "Nb -3.31 -1.91 0.00", "S -1.61 -2.84 1.55", "S -1.61 -2.84 -1.55"], "landing_from_above": ["Mo 0.32 0.89 1.37", "Nb -1.79 1.03 -0.24", "Nb -3.27 3.76 0.05", "S -1.46 2.66 1.61", "S -1.68 2.92 -1.70", "Nb 0.01 -1.88 0.25", "S 1.65 -2.87 1.71", "S 1.59 -2.83 -1.41", "Nb 1.90 1.21 -0.54", "S 2.97 0.05 1.45", "S 3.41 -0.19 -1.74", "Nb 0.00 3.84 -0.09", "S 1.68 2.87 1.44", "S 1.68 3.13 -1.87", "S 0.02 5.68 1.57", "S -0.03 5.81 -1.56", "Nb 3.33 -1.95 0.07", "Nb 4.92 0.99 -0.05", "Nb 3.36 3.84 -0.09", "Nb -5.00 0.97 -0.01", "S -3.25 0.02 1.50", "S -3.39 -0.10 -1.65", "Nb -3.36 -1.95 0.04", "S -1.66 -2.83 1.69", "S -1.56 -2.77 -1.43"], "top_of_the_path": ["Mo 0.16 1.13 -0.70", "Nb -1.96 1.17 0.32", "Nb -3.36 3.90 0.09", "S -1.71 3.08 1.78", "S -1.69 2.82 -1.56", "Nb 0.01 -1.79 -0.10", "S 1.65 -2.75 1.43", "S 1.51 -2.92 -1.67", "Nb 2.67 1.02 -0.89", "S 3.42 -0.04 1.16", "S 3.46 -0.51 -2.35", "Nb -0.11 3.89 0.02", "S 1.41 2.25 1.13", "S 1.56 3.04 -1.76", "S -0.03 5.78 1.60", "S -0.03 5.80 -1.52", "Nb 3.31 -2.02 -0.26", "Nb 5.33 1.04 0.22", "Nb 3.27 3.88 0.06", "Nb -4.98 1.03 0.20", "S -3.33 -0.10 1.83", "S -3.31 0.03 -1.39", "Nb -3.38 -1.92 0.11", "S -1.53 -2.77 1.55", "S -1.68 -2.81 -1.51"]}, "run_times": ["relaxation with rev-vdW-DF2 in our DFT code (3 atoms): 11 s on 8 vCPUs (AMD EPYC).", "starting structures, relaxed by the learned potential PET-MAD-S 1.6 (46 atoms): 42 s on 4 vCPUs (AMD EPYC).", "rev-vdW-DF2 relaxations in our DFT code, with searches for lower electronic states, 24 runs (46 to 47 atoms): 75 to 391 s each on 16 vCPUs (AMD EPYC).", "a search for resting places and paths, by the learned potential PET-MAD-S 1.6 (47 atoms): 983 s on 8 vCPUs (AMD EPYC).", "rev-vdW-DF2 climbing elastic band in our DFT code, with a search for lower electronic states at its top, 4 runs (47 atoms): 375 to 637 s each on 16 vCPUs (AMD EPYC, Intel Xeon).", "single points in our DFT code, with searches for lower electronic states, by rev-vdW-DF2, r²SCAN+rVV10, RPBE, 4 runs (1 to 47 atoms): 28 to 1,967 s each on 16 vCPUs (AMD EPYC, Intel Xeon).", "single points in our DFT code, with searches for lower electronic states, by rev-vdW-DF2 (46 atoms): 195 s on 16 vCPUs (Intel Xeon).", "rev-vdW-DF2 relaxation of the solid metal in our DFT code (1 atoms): 11 s on 8 vCPUs (AMD EPYC)."]}